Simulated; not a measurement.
{"property": "capture of carriers at a defect's level", "host": "crystalline InGaZnO₄, with Ga and Zn ordered in rows", "formula": "InGaZnO4", "space_group": "P2/m", "defect": "Tc on a site of Ga", "symbol": "Tc_Ga", "level": "(+1/0)", "series": ["Capture at the levels of Tc_Ga in crystalline InGaZnO₄, with Ga and Zn ordered in rows", "Capture at the (+1/0) level of Tc_Ga in crystalline InGaZnO₄, with Ga and Zn ordered in rows, alone and with a neighbouring defect", "Capture at the (+1/0) level of defects on a site of Ga in crystalline InGaZnO₄, with Ga and Zn ordered in rows", "Capture at the (+1/0) level of Tc on a cation's site, in several hosts"], "method": "Every value is calculated by DFT, and not measured, in our plane-wave PAW DFT code. Each is under its method's name: the screened hybrid HSE06; DD-r²SCAN, which is r²SCAN with a share of 1/ε∞ = 0.247 of unscreened exact exchange; the middle-range hybrid HISS; or plain r²SCAN, whose gap is too narrow. The cell has 168 sites, on r²SCAN's lattice, with one mean-value k-point and smooth cutoffs centred on 510 eV (HSE06 and HISS) and 540 eV (DD-r²SCAN and r²SCAN). Each charge's start came from a search of many sites, shapes and spins in r²SCAN and HSE06. HSE06 relaxed those starts. To find two states that a downhill path joins, one charge's structure is then given the other charge and relaxed. Each method relaxed both states at those spins, and followed each along the line through the minima, with closed shells kept unpolarised. Lower electronic states were searched for at both minima's structures, and not at the other points. The points take a looser SCF tolerance than the default, which moved a test's energy by under 0.2 meV. Where the carrier leaves its orbital on the defect, the difference of the two curves is extended as a straight line. Levels have Kumagai and Oba's correction (Phys. Rev. B 89, 195205), and count from that method's own band edges. The ions beyond the cell are added, as a second vibration that a point charge displaces, to the relaxation energies, Huang–Rhys factors, light, barriers and cross-sections. Cross-sections follow Alkauskas, Yan and Van de Walle (Phys. Rev. B 90, 075202), on each method's anharmonic curves. All take HSE06's electron–phonon coupling with the bands within 26 meV of the edge, uncorrected for the cell's charge, and a point charge's Sommerfeld factor at HSE06's harmonic mean mass. That analysis is by our own code. There is no spin–orbit coupling, dispersion term, vibrational entropy or narrowing of the gap by vibrations.", "lab_check": {"result": "This kind missed most of the marks that were set before it was compared with measurements. Only its levels passed. The figures are HSE06's, mostly for Si, Ge and GaN, and no gate oxide or silicon nitride was checked.", "levels": "Passed in HSE06 and DD-r²SCAN, and missed in the other two. 55 of 57 were found, and missed by 0.13 eV on average (10% of the gap), and by up to 0.67. DD-r²SCAN's missed by 0.13, HISS's by 0.18 and r²SCAN's by 0.28. Differences within a host missed by 0.14 eV, which is 90% of their mean size, though those over 0.2 eV had the right sign in 93% of pairs. The only three in oxides (Ga₂O₃ and ZnO) were all about 0.4 eV too shallow (34 to 71% of their depth). HSE06's gaps of GaN and AlN are 8% too narrow, and the other hybrids' 5 to 16% too wide. Oxides' gaps may be further off.", "relaxation_energies": "Missed. 20 were too large by 0.17 eV on average (53% of the measured mean), as an offset and not a factor, and the other hybrids' were larger still. In GaN about 0.07 eV of that comes from how the measured ones are defined. Changes within a host were good to 28%, and those over 0.1 eV had the right sign in 96% of pairs. Ten phonon energies were 37% too low, largely as they leave out the ions beyond the cell.", "light": "Missed. All 16 energies were too low, by 0.45 eV on average (17%; DD-r²SCAN's missed by 12% and HISS's by 11%) and by up to 1.3 in ZnO, though changes over 0.2 eV within a host all had the right sign. Ten widths in GaN were within 11% on average, but their order was unreliable.", "cross_sections": "Missed badly. 30 of 44 got a value. The 16 that release under three times their relaxation energy were off by a median factor of 10, and by up to 10⁵. The other 14 were off by a median factor of about 6,000, and by up to 10¹⁰ or more, nearly all too low, as were all 7 at attractive centres.", "barriers": "Missed. The cross-sections' own had a value for only 11, which missed by 0.02 eV on average, or as much as their size. Of the 16 classical barriers on the curves, 8 were under 0.1 eV, and the rest were 0.12 to 2.3 eV. So a high barrier or a small cross-section here doesn't show that the real capture is slow."}, "known_error": "A random sample, of 69 levels of 25 defects, was repeated in HSE06 in a cell about twice as large, at one k-point. In gaps over 2 eV the levels moved by 0.3% of the gap on average, the relaxation energies by 1.5% of their mean and the barriers by 5% of theirs. In narrower gaps those were 1.3%, 7% and 27%, the last mostly in a few cases. Cross-sections typically moved under twofold, but at worst by over 10⁵ (in Ge). By the later, fuller set of those repeats, about one in nine distances between the minima, and one in seven Huang–Rhys factors, moved by 10% or more. Searching 26 crossings in all coordinates changed their barriers by about 20% of their mean, and lowered 5 by over 0.1 eV. In a small cell, VASP's HSE06 repeated 172 sums of the two relaxation energies to 0.3% of their mean in the wider gaps, and to 0.5% in the narrower. In one more it ended in another electronic state, and was 55% higher. A barrier that rests on an extended curve is rough. Searching 47 defects again, with three times the random moves, found a state that was over 0.1 eV lower at 5 of their 154 stable charges (3%), all in oxides.", "definitions": "Q is the mass-weighted distance along the straight line from the higher charge's minimum (x = 0) to the lower's (x = 1). A charge's relaxation energy is its energy at the other's structure above its own minimum. Its phonon energy is from the cell's curvature along Q about that minimum, and its Huang–Rhys factor counts the phonons in its relaxation. A barrier on the curves is the least classical energy at which the two states meet, with the carrier at its band's edge. Tunnelling or a crossing off the line can make a real activation energy far lower, and a repulsive centre's field adds to it. Marcus's is (released − λ)²/4λ, for the mean relaxation energy λ, where the two are within twofold. A capture is inverted if it releases more than the final charge's relaxation energy. Light's energies are vertical ones, between the level and that band's edge. They're given where they lie in the gap and both charges keep the carrier on the defect, and don't show that it glows. A width is at half height, for a Gaussian. It takes one vibration along the line for all those in the cell, and so is narrower than they would give wherever soft and stiff ones both take part. A cross-section is for direct capture by many phonons alone, into one final structure, and is the coefficient over √(3kT/m), with the density-of-states mass. It leaves out capture through excited or hydrogen-like states, other vibrations, Auger capture and light, so a real one can be far larger. The carrier is taken to be in its band, though many oxides trap holes by themselves. A host's atom between the sites, with an empty site beside it, has sometimes just swung aside by about 1 Å, with its bonds whole. A small v is a vacancy.", "notes_with_values_in_HSE06_unless_they_name_another_method": ["Some of these results are doubtful; see the notes after them."], "band_gap_eV": {"HSE06": 3.02, "DD-r²SCAN": 4.08, "HISS": 4.04, "r²SCAN": 1.79}, "level_above_valence_band_eV": {"HSE06": 2.7, "DD-r²SCAN": 3.1, "HISS": 3.02, "r²SCAN": 1.92}, "distance_between_the_minima_u½Å": {"HSE06": 2.96, "DD-r²SCAN": 3.04, "HISS": 3.07, "r²SCAN": 2.96}, "longest_move_of_an_atom_Å": {"HSE06": 0.27, "DD-r²SCAN": 0.29, "HISS": 0.31, "r²SCAN": 0.24}, "part_of_each_relaxation_energy_from_ions_beyond_the_cell_eV": 0.26, "states": [{"charge": 1, "net_spin_μB": 3, "structure_in_HSE06": "One Tc lies on a 5-fold site of Ga, with 5 O at 1.89 to 2.09 Å.", "relaxation_energy_eV": {"HSE06": 1.37, "DD-r²SCAN": 1.44, "HISS": 1.51, "r²SCAN": 1.2}, "phonon_energy_meV": {"HSE06": 38, "DD-r²SCAN": 38, "HISS": 38, "r²SCAN": 35}, "Huang_Rhys_factor": {"HSE06": 33.0, "DD-r²SCAN": 35.0, "HISS": 36.0, "r²SCAN": 31.0}}, {"charge": 0, "net_spin_μB": 4, "structure_in_HSE06": "One Tc lies on a 5-fold site of Ga, with 5 O at 2.00 to 2.20 Å.", "relaxation_is_a_rough_one_from_an_extended_curve_in": "HSE06 and r²SCAN", "relaxation_energy_eV": {"HSE06": 1.28, "DD-r²SCAN": 1.41, "HISS": 1.51, "r²SCAN": 1.03}, "phonon_energy_meV": {"HSE06": 31, "DD-r²SCAN": 32, "HISS": 33, "r²SCAN": 29}, "Huang_Rhys_factor": {"HSE06": 36.0, "DD-r²SCAN": 40.0, "HISS": 42.0, "r²SCAN": 31.0}}], "electron_capture": {"reaction": "Tc_Ga(+1) + e⁻ → Tc_Ga(0)", "centre": "attractive", "energy_released_eV": {"HSE06": 0.32, "DD-r²SCAN": 0.98, "HISS": 1.02, "r²SCAN": -0.13}, "barrier_on_the_curves_eV": {"DD-r²SCAN": 0.04, "HISS": 0.04}, "Marcus's_barrier_eV": {"HSE06": 0.19, "DD-r²SCAN": 0.03, "HISS": 0.04, "r²SCAN": 0.35}, "absorbed_light_that_frees_the_carrier_eV": {"HSE06": 1.68, "DD-r²SCAN": 2.43, "HISS": 2.53, "r²SCAN": 1.08}, "doubts_on_the_cross_section": "An attractive centre often captures much faster through its hydrogen-like states.", "direct_multiphonon_cross_section_at_300_K_cm²": {"HSE06": 9.2e-17, "DD-r²SCAN": 6e-14, "HISS": 4.9e-14, "r²SCAN": 1.2e-19}, "its_range_among_the_hybrids_in_decades": 2.8, "in_HSE06": {"coupling_eV_per_u½Å": 0.06, "coupling_taken_at": "Tc_Ga(0)", "Sommerfeld_factor_at_300_K": 6.9, "coefficient_at_300_K_cm³_per_s": 2.2e-09, "cross_section_cm²": {"150 K": 2.7e-18, "450 K": 4.5e-16}, "its_activation_energy_near_300_K_eV": 0.12}}, "hole_capture": {"reaction": "Tc_Ga(0) + h⁺ → Tc_Ga(+1)", "centre": "neutral", "energy_released_eV": {"HSE06": 2.7, "DD-r²SCAN": 3.1, "HISS": 3.02, "r²SCAN": 1.92}, "Marcus's_barrier_eV": {"HSE06": 0.36, "DD-r²SCAN": 0.49, "HISS": 0.38, "r²SCAN": 0.14}, "emitted_light_eV": {"HSE06": 1.34, "DD-r²SCAN": 1.66, "HISS": 1.51, "r²SCAN": 0.72}, "its_width_at_0_K_eV": {"HSE06": 0.52, "DD-r²SCAN": 0.53, "HISS": 0.54, "r²SCAN": 0.48}, "doubts_on_the_cross_section": "The coupling along the line is very weak, as it is where symmetry forbids it, so other vibrations, or a band just past the edge, may carry the capture.", "direct_multiphonon_cross_section_at_300_K_cm²": {"HSE06": 9e-23, "DD-r²SCAN": "under 1e-24", "HISS": 1.5e-23, "r²SCAN": 4.7e-20}, "in_HSE06": {"coupling_eV_per_u½Å": 0.0009, "coupling_taken_at": "Tc_Ga(0)", "Sommerfeld_factor_at_300_K": 1.0, "coefficient_at_300_K_cm³_per_s": 7.4e-16, "cross_section_cm²": {"150 K": 9.1e-24, "450 K": 6.5e-22}, "its_activation_energy_near_300_K_eV": 0.12}}, "agreement_between_methods": {"the_level_lies": {"in the gap's upper half": "HSE06, DD-r²SCAN and HISS", "outside the gap": "r²SCAN"}, "the_lower_barrier_on_the_curves_is": {"the electron's": "HSE06, DD-r²SCAN and HISS", "the hole's": "r²SCAN"}, "the_electron's_capture_is": {"not inverted": "HSE06, DD-r²SCAN, HISS and r²SCAN"}, "the_hole's_capture_is": {"inverted": "HSE06, DD-r²SCAN, HISS and r²SCAN"}, "range_of_λ_among_the_hybrids_as_percent_of_its_mean": 13}, "atoms_in_HSE06": {"orbital_that_takes_the_carrier": "By Löwdin's projections at x = 0.5 and one k-point, which can make like atoms differ, it has 59% on Tc1 (mostly d), 19% on O1 (mostly p), 5% on O3 (mostly p) and 5% on O2 (mostly p), and 1% on the half of the atoms that is furthest from the defect.", "bonds_and_near_distances_that_change_most_Å_from_+1_to_0": ["Ga1–O1 2.348 → 2.017", "O1–Tc1 1.887 → 2.196", "Zn2–O2 2.442 → 2.322", "Zn1–O3 2.437 → 2.325", "O1–Zn3 2.025 → 1.945", "Zn3–O6 2.310 → 2.385"], "columns": "atom | place at x = 0, in Å from the defect's middle | move to x = 1, in Å | moments at x = 0 and 1, in μB | Bader charges likewise", "nearest_atoms": ["Tc1 | 0.00 0.00 0.00 | -0.08 -0.04 -0.03 | 2.31 3.19 | 2.09 1.77", "O1 | 1.62 0.95 -0.18 | 0.17 0.09 -0.19 | 0.13 0.14 | -1.17 -1.31", "O2 | 0.21 -1.94 -0.14 | -0.03 -0.11 -0.07 | 0.12 0.13 | -1.25 -1.29", "O3 | -1.57 1.16 -0.15 | -0.11 0.03 -0.06 | 0.12 0.13 | -1.25 -1.29", "O4 | 0.01 0.01 1.96 | 0.01 0.01 0.01 | 0.10 0.10 | -1.25 -1.28", "O5 | 0.09 0.05 -2.08 | -0.02 -0.01 -0.01 | 0.03 0.05 | -1.29 -1.30", "Ga1 | 1.69 0.98 -2.53 | 0.03 0.02 0.14 | 0.01 0.02 | 1.98 1.99", "Zn1 | -1.64 1.03 -2.58 | -0.01 0.01 0.05 | 0.01 0.01 | 1.35 1.36", "Zn2 | 0.07 -1.93 -2.58 | 0.00 -0.01 0.05 | 0.01 0.01 | 1.35 1.36", "Zn3 | 3.40 0.03 0.12 | 0.00 0.02 -0.01 | 0.01 0.01 | 1.37 1.35", "O6 | 3.27 0.02 -2.19 | 0.07 -0.04 -0.09 | 0.00 0.00 | -1.33 -1.34"]}, "curves_in_HSE06": {"columns": "x | Q in u½Å | the cell's energy in eV above its own minimum, of Tc_Ga(+1) | of Tc_Ga(0). Brackets mark a point that the curve leaves out, as one charge's electrons are changing their state there or before it, and a dash one that wasn't obtained.", "points": ["-1.09 | -3.24 | 2.461 | (3.644)", "-0.84 | -2.47 | 1.425 | (2.342)", "-0.59 | -1.73 | 0.636 | (1.531)", "-0.33 | -0.97 | 0.181 | (1.073)", "0.00 | 0.00 | 0.000 | (0.863)", "0.25 | 0.74 | 0.085 | 0.573", "0.50 | 1.48 | 0.313 | 0.255", "0.75 | 2.22 | 0.657 | 0.064", "1.00 | 2.96 | 1.105 | 0.000", "1.37 | 4.06 | 1.958 | 0.146", "1.74 | 5.16 | 3.080 | 0.628", "2.08 | 6.17 | (4.225) | 1.444", "2.40 | 7.11 | – | 2.657"]}, "host_crystal": {"primitive_cell_Å": ["6.6346 0.0248 0.0275", "-1.6479 2.8543 0.0000", "1.6985 0.9806 8.6074"], "supercell_matrix": [[-2, -3, 1], [0, 3, -1], [-1, -3, -1]], "nearest_image_Å": 13.2, "means_over_directions_in_r²SCAN": {"optical_permittivity": 4.05, "static_permittivity": 11.9, "mean_longitudinal_optical_phonon_meV": 70}, "masses_of_one_band_and_valley_in_HSE06": {"electron": {"density_of_states": 0.25, "harmonic_mean": 0.25}, "hole": {"density_of_states": 2.1, "harmonic_mean": 1.7}}}, "notes_on_the_results": {"notes_with_values_in_HSE06_unless_they_name_another_method": ["In r²SCAN the level lies outside the gap, so one of the two charges would give up its carrier to a band."]}, "run_times": ["HSE06 relaxation and search for lower electronic states in our DFT code, 3 runs (168 atoms): 35 to 39 s each on one H200.", "HSE06 in our DFT code: both charges' relaxations, the points of both curves, and the searches for lower electronic states (168 atoms): 269 s on one H200.", "HSE06 relaxation of the perfect supercell, and band edges in the primitive cell, in our DFT code (168 atoms): 20 s on one H200.", "HSE06 electron–phonon couplings with the band edges in our DFT code (168 atoms): 104 s on one H200.", "DD-r²SCAN in our DFT code: both charges' relaxations, the points of both curves, and the searches for lower electronic states (168 atoms): 345 s on one H200.", "DD-r²SCAN relaxation of the perfect supercell, and band edges in the primitive cell, in our DFT code (168 atoms): 27 s on one H200.", "HISS in our DFT code: both charges' relaxations, the points of both curves, and the searches for lower electronic states (168 atoms): 387 s on one H200.", "HISS relaxation of the perfect supercell, and band edges in the primitive cell, in our DFT code (168 atoms): 41 s on one H200.", "r²SCAN in our DFT code: both charges' relaxations, the points of both curves, and the searches for lower electronic states (168 atoms): 894 s on 32 vCPUs (AMD EPYC).", "r²SCAN relaxation of the perfect supercell, and band edges in the primitive cell, in our DFT code (168 atoms): 18 s on 32 vCPUs (AMD EPYC)."]}